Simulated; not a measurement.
{"formula": "CuBeGaSe3", "space_group": "Cm", "property": "elastic stiffness", "method": {"name": "r²SCAN, from the stresses under strains of about 1% with the atoms relaxed, at 0 K", "program": "dft", "known_error": "In our tests of r²SCAN on semiconductors and insulators without moments, the bulk modulus was typically 6% from the measured one (167 crystals), and the shear modulus 4%, mostly too high (57)."}, "notes": ["The constants are the independent ones, in Voigt's notation, with x along a and y in the plane of a and b.", "The first three moduli are a polycrystal's, as Hill's means of Reuss's and Voigt's bounds, and they give the sound speeds and the Debye temperature. The hydrostatic bulk modulus is a single crystal's, in the limit of zero pressure. The minimum conductivity is Cahill's estimate of what vibrations alone would carry in the same solid fully disordered, at high temperature, and isn't the crystal's.", "An elastically stable crystal can still have unstable vibrations.", "The remaining notes are on the crystal's structure and ground state.", "r²SCAN puts Cu's and Ag's filled d levels too high, so such a compound's gap is typically 0.6 to 1.1 eV too narrow, and can close."], "values": {"bulk_modulus_GPa": 72.4, "shear_modulus_GPa": 38.2, "young_modulus_GPa": 97.4, "poisson_ratio": 0.28, "elastically_stable": true, "elastic_constants_GPa": {"C11": 139, "C12": 35.8, "C13": 44.5, "C22": 125, "C23": 50.6, "C33": 126, "C44": 45.1, "C55": 41.3, "C66": 29.5, "C15": -1.9, "C25": -10.5, "C35": 15.6, "C46": -10.1}, "density_g_per_cm3": 5.2, "hydrostatic_bulk_modulus_GPa": 72.4, "bulk_modulus_bounds_GPa": [72.4, 72.4], "shear_modulus_bounds_GPa": [35.9, 40.4], "universal_anisotropy_index": 0.62, "bulk_over_shear_modulus": 1.89, "young_moduli_along_x_y_z_GPa": [119, 95.9, 88.6], "linear_compressibilities_along_x_y_z_per_TPa": [4.52, 4.89, 4.42], "longitudinal_sound_speed_km_per_s": 4.87, "transverse_sound_speed_km_per_s": 2.71, "mean_sound_speed_km_per_s": 3.02, "debye_temperature_K": 330, "minimum_lattice_thermal_conductivity_W_per_m_K": 0.77}, "structure": {"cell": {"a": 12.736, "b": 3.841, "c": 5.482, "beta": 115.42}, "sites": [["Cu", "2a", 0, 0, 0], ["Be", "2a", 0.3395, 0, 0.3417], ["Ga", "2a", 0.6694, 0, 0.6829], ["Se", "2a", 0.1771, 0, 0.4139], ["Se", "2a", 0.4933, 0, 0.7338], ["Se", "2a", 0.8373, 0, 0.1153]], "relaxed_in": "r²SCAN", "starting_structure": "a calculated one, made by putting other elements into a structure from the Materials Project or the Crystallography Open Database and relaxing it with the learned potential PET-OMat"}, "ground_state": {"method": "r²SCAN", "program": "dft", "energy_above_hull_meV_per_atom": 27, "magnetic_order": "none"}, "run_times": {"this_property": ["r²SCAN relaxation in a fixed cell for the elastic constants, 5 runs (6 atoms, 144 k-points): from 26 s (3 steps) to 35 s (4 steps) on 4 vCPUs (AMD EPYC), summing to 2.6 min.", "r²SCAN relaxation in a fixed cell for the elastic constants, 4 runs (6 atoms, 144 k-points, 4 steps): 11 to 16 s each on 16 vCPUs (AMD EPYC), summing to 53 s.", "Together these used 25 vCPU-minutes."]}}